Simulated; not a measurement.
{"formula": "Sr2H3F", "space_group": "Pmc2_1", "property": "spin–orbit splittings at the band edges", "method": {"name": "r²SCAN with spin–orbit coupling", "program": "dft", "known_error": "In our tests on 11 semiconductors with no atom heavier than tellurium, r²SCAN's split-off energies were typically 5% under the measured ones (in Carrier and Wei, arXiv:cond-mat/0403409), while its gaps are usually too narrow, and its spin splittings have had only one test against measurement (Sakano et al., arXiv:1205.3005)."}, "notes": ["The bands, and so the gap, were made self-consistent with spin–orbit coupling, with no atom moved.", "Coordinates of k are in the reciprocal axes of the conventional cell.", "The remaining notes are on the crystal's structure and ground state.", "The gap in r²SCAN is typically 20 to 30% too narrow, by our tests."], "structure": {"cell": {"a": 3.773, "b": 7.333, "c": 6.279}, "sites": [["Sr", "2a", 0, 0.1318, 0], ["Sr", "2b", 0.5, 0.3634, 0.4877], ["H", "2a", 0, 0.1815, 0.3846], ["H", "2a", 0, 0.4246, 0.7742], ["H", "2b", 0.5, 0.3204, 0.1001], ["F", "2b", 0.5, 0.0773, 0.7139]], "relaxed_in": "r²SCAN", "starting_structure": "a calculated one from the Alexandria database"}, "values": {"r²SCAN_gap_without_the_coupling_eV": 4.55, "r²SCAN_gap_with_the_coupling_eV": 4.55, "valence_top_at": "near k = (0, 0.5, 0.17)", "conduction_bottom_at": "zone-boundary point k = (0.5, 0.5, 0.5)", "valence_spin_splitting_meV": 0, "conduction_spin_splitting_meV": 0}, "ground_state": {"method": "r²SCAN", "program": "dft", "energy_above_hull_meV_per_atom": 22, "magnetic_order": "none"}, "notes_on_the_results": {"notes": ["Without the coupling, neither edge is a threefold level that lies clear of the other bands, so no split-off energy is given.", "Spins at the valence edge: the band's two branches lie within 1 meV of each other. The edge lies 0.167 Å⁻¹ from the zone-boundary point k = (0, 0.5, 0), where time reversal makes them meet, and 1.0 meV higher than the band there. That is more than the splitting, so the edge has been moved by something else, and no linear coefficient describes it. Close to that point the band's branches part by 2αk, with α of 0.06 eV Å along [1 0 0], under 0.05 along [0 1 0], and next to nothing at right angles to both, which doesn't count as the edge's.", "Spins at the conduction edge: the band's two branches lie within 1 meV of each other. At the zone-boundary point k = (0.5, 0.5, 0.5) the level is fourfold, or nearly, so no one linear coefficient describes it."]}, "run_times": {"this_property": ["r²SCAN+SOC single point with band energies (12 atoms, 48 k-points, with a search for the band edges over many further k-points): 13 s on 16 vCPUs (AMD EPYC)."]}}